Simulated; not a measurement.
{"formula": "Na2Cr2SiSe6", "space_group": "C2/m", "property": "effective masses", "method": {"name": "r²SCAN without spin–orbit coupling or phonons, as the bare bands' conductivity masses, averaged over each edge's carriers at 300 K", "program": "The DFT code and BoltzTraP2 26.3.1", "known_error": "We have no test on magnets, whose masses depend strongly on the functional."}, "notes": ["A carrier's mass is the harmonic mean over directions.", "The distance to the next band is the least at one k-point, among the states within 0.1 eV of the edge.", "The moments are held in their order, which a real crystal may have lost at 300 K. Another order, even of nearly the same energy, can halve or double a heavy mass.", "Values are capped at 50 mₑ. A heavier mass is only rough, and the interpolation's noise can make it far too light.", "The remaining notes are on the crystal's structure and ground state.", "r²SCAN can choose the wrong magnetic order, or give one to a crystal that really has none."], "caution": "The crystal's structure or ground state is in some doubt; see the notes after the results.", "values": {"electron_mass_mₑ": 1.8, "electron_masses_by_direction_mₑ": {"at 4° from a": 1.1, "along b": 1.7, "at 4° from the normal to the ab plane": 6.9}, "electron_density_of_states_mass_mₑ": 3.0, "effective_density_of_conduction_states_at_300_K_per_cm3": 1.3e+20, "distance_to_the_next_conduction_band_of_its_spin_eV": 0.0, "hole_mass_mₑ": 0.84, "hole_masses_by_direction_mₑ": {"along b": 0.4, "along a": 0.97, "normal to the ab plane": "over 50"}, "hole_density_of_states_mass_mₑ": 2.1, "effective_density_of_valence_states_at_300_K_per_cm3": 7.6e+19, "distance_to_the_next_valence_band_of_its_spin_eV": 0.0}, "structure": {"cell": {"a": 6.355, "b": 10.945, "c": 7.296, "beta": 106.79}, "sites": [["Na", "4g", 0, 0.1693, 0], ["Cr", "4h", 0, 0.3332, 0.5], ["Si", "2c", 0, 0, 0.5], ["Se", "4i", 0.2537, 0, 0.3023], ["Se", "8j", 0.229, 0.1627, 0.6969]], "relaxed_in": "r²SCAN", "starting_structure": "a calculated one from the Alexandria database"}, "ground_state": {"method": "r²SCAN", "program": "dft", "energy_above_hull_meV_per_atom": 25, "magnetic_order": "antiferromagnetic"}, "notes_on_the_results": {"notes": ["Holes: 0.40 mₑ along b, 0.97 along a and 53 normal to the ab plane, with a harmonic mean of 0.84. Their density-of-states mass, with all bands and valleys, is 2.10 mₑ. At the edge's own wavevector, the next band of its spin lies 0.05 eV lower. Among the states within 0.1 eV of the edge, that vertical distance falls to zero.", "The magnetic cell is twice as large as the crystal's primitive cell. That folds the bands, so the next band can be the same one, brought from another wavevector.", "The remaining notes are on the crystal's structure and ground state.", "Without a U, the gap in r²SCAN of a compound with moments on an open d shell can be several times too narrow."]}, "run_times": {"this_property": ["r²SCAN single point with band energies, 7 runs (22 atoms, 80 k-points, spin-polarised): from 28 s (bands at 1 k-point) to 3.2 min (bands at 280 k-points) on 16 vCPUs, summing to 14 min.", "BoltzTraP2, band interpolation and Boltzmann transport (22 atoms, 16 bands, 800 irreducible k-points): 23 s on 4 vCPUs (AMD EPYC).", "Together these used 3.8 vCPU-hours."]}}